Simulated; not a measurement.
{"formula": "MoCr2Si6", "space_group": "C222", "property": "dielectric response", "method": {"name": "r²SCAN perturbation theory, at 0 K", "program": "dft", "known_error": "In our tests against measurements, in r²SCAN, electronic permittivities over 5, in transition metals' compounds, were typically 16% too high (12 crystals), and static ones over 40 were from 6 to 130% too high, the largest worst (8, mostly measured at room temperature)."}, "notes": ["In our tests on crystals that have gaps under 1.5 eV and no Pb or Bi, the electronic permittivity was up to 40% off.", "The indices and the reflectance, at normal incidence, hold well below the gap and above the vibrations, and the polarisability is by Clausius and Mossotti's relation. A single permittivity is a mean over directions, and the single index and the reflectance follow from the mean electronic permittivity. The principal indices are listed lowest first, and the birefringence is their spread.", "Tensors have x along a and y in the plane of a and b, and a Born tensor is that of the atom at its site's listed position, with a row for each direction of the field. An element's sites are numbered in the structure's order.", "The listed frequencies are harmonic, at Γ and transverse, with each degenerate set given once. Stability away from Γ wasn't calculated.", "The static permittivity is for a cell that keeps its shape, so it leaves out any part from a piezoelectric strain.", "The remaining notes are on the crystal's structure and ground state.", "r²SCAN puts the magnetic metals Cr, Fe and Co too low in energy beside many of their compounds, so one that has been made can seem unstable, most of all where that element is among its competing phases.", "In an intermetallic compound, boride, carbide or silicide of a transition metal, the gap in r²SCAN can be too wide as well as too narrow."], "caution": "Some of these results are doubtful; see the notes after them.", "values": {"static_permittivity": 55.1, "electronic_permittivity": 27.0, "ionic_permittivity": 28.1, "refractive_index": 5.2, "principal_refractive_indices": [4.946, 5.266, 5.373], "birefringence": 0.428, "reflectance_below_the_gap": 0.459, "electronic_polarisability_Å3_per_formula_unit": 23.5, "static_permittivity_tensor": [[57.1, 0, 0], [0, 59.0, 0], [0, 0, 49.2]], "electronic_permittivity_tensor": [[27.7, 0, 0], [0, 28.9, 0], [0, 0, 24.5]], "born_charges_e": [{"site": "Mo", "mean": -8.12, "tensor": [[-7.75, 0, 0], [0, -8.39, 0], [0, 0, -8.21]]}, {"site": "Cr", "mean": -7.45, "tensor": [[-7.63, -0.12, 0], [-0.6, -7.46, 0], [0, 0, -7.26]]}, {"site": "Si1", "mean": 3.85, "tensor": [[3.93, 0, -0.94], [0, 3.83, 0], [-1.01, 0, 3.78]]}, {"site": "Si2", "mean": 3.83, "tensor": [[3.79, 0.18, -0.24], [0.22, 3.91, -0.62], [-0.53, -0.78, 3.79]]}], "infrared_active_frequencies_cm-1": [197, 214, 239, 260, 261, 265, 273, 290, 302, 312, 314, 331, 350, 352, 376, 382, 418, 426, 453], "permittivity_that_each_adds": [0.99, 1.27, 1.6, 2.97, 2.07, 1.2, 3.35, 0.72, 0.81, 2.02, 0.31, 0.07, 0.0, 4.03, 3.6, 2.28, 0.32, 0.19, 0.28], "other_optical_frequencies_cm-1": [336, 369, 408, 428, 481], "highest_polar_longitudinal_frequency_cm-1": 498}, "structure": {"cell": {"a": 4.468, "b": 7.693, "c": 6.399}, "sites": [["Mo", "2a", 0, 0, 0], ["Cr", "4k", 0.25, 0.25, 0.6649], ["Si", "4g", 0, 0.3335, 0], ["Si", "8l", 0.2442, 0.4154, 0.3392]], "relaxed_in": "r²SCAN", "starting_structure": "a calculated one from the Alexandria database"}, "ground_state": {"method": "r²SCAN", "program": "dft", "energy_above_hull_meV_per_atom": 48, "magnetic_order": "none"}, "notes_on_the_results": {"notes": ["The k-mesh may be coarse for the vibrations. It wasn't refined further, since a small error in their forces would change the static permittivity by under 4%.", "The least direct gap is only 0.66 eV in r²SCAN, whose gaps are usually too narrow, so the electronic permittivity and the figures that grow with it may be too large. In our tests r²SCAN's ε∞ was 7% above measurement in GaAs, but 29% in Cu₂O, whose band edge has d states.", "Of the 28.1 that the ions add to the mean permittivity, 4.03 comes from the vibration at 352 cm⁻¹ (kinetic energy 63% Si, 21% Mo and 15% Cr), 3.60 from that at 376 cm⁻¹ (70% Si and 26% Cr) and 3.35 from that at 273 cm⁻¹ (57% Si and 43% Mo). The lowest vibration that adds 0.1 or more is at 197 cm⁻¹ (76% Si and 20% Mo), and adds 0.99. The polar vibrations' mean frequency, weighted by what each adds and taken over inverse squares, is 289 cm⁻¹.", "The lowest optical vibration's kinetic energy is 76% Si and 20% Mo, and the highest one's 97% Si."]}, "run_times": {"this_property": ["r²SCAN DFPT Γ-point phonons, permittivity and Born charges with their ground state (9 atoms, 360 k-points, further k-points of its own for the field's response): 86 s on 16 vCPUs (Intel Xeon)."]}}